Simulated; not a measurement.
{"formula": "LiLa2HO3", "space_group": "Immm", "property": "surface energy and band edges", "of": {"face": "(1 0 1)", "terminations": ["half a plane of LiO, with O at 0.61 Å beneath it as cut", "half a plane of LiO, with O at 0.61 Å beneath it as cut"]}, "method": {"name": "r²SCAN on a slab, with HSE06 for the band edges that are marked so", "program": "dft", "known_error": "In our tests on ten faces, ionisation energies were on average 0.4 eV off in HSE06 and 0.8 in r²SCAN, and up to 1.1 and 1.7 too low (MgO), and seven faces' affinities 0.3 and 0.4 eV off on average, and up to 0.9 and 1.2; the surface energy is untested."}, "notes": ["The cut leaves half of one plane on each side, and a face that ends in a whole plane can have very different values.", "The cut breaks 23.8 La–O (2.51 to 2.65 Å), 7.9 Li–O (1.89 to 2.28 Å) and 4.0 Li–H (1.78 Å) bonds per nm², for the two new faces together.", "The slab's two sides end in the same planes, but their atoms may lie differently, so its energy and stress are their means, and any pair of numbers has one for each.", "The slab is bare and stoichiometric. A learned potential (PET-OMat) chose its cut and starting positions, from which r²SCAN relaxed it, with its middle held. A reconstruction may have been missed.", "The remaining notes are on the crystal's structure and ground state.", "The gap in r²SCAN is typically 20 to 30% too narrow, by our tests."], "caution": "Some of these results are doubtful; see the notes after them.", "structure": {"cell": {"a": 3.569, "b": 3.77, "c": 12.906}, "sites": [["Li", "2a", 0, 0, 0], ["La", "4i", 0, 0, 0.3636], ["O", "2d", 0.5, 0, 0.5], ["O", "4i", 0, 0, 0.1768], ["H", "2b", 0, 0.5, 0.5]], "relaxed_in": "r²SCAN", "starting_structure": "a calculated one from the Materials Project", "slab": {"atoms": 84, "thickness_A": 20.6, "surface_cell": {"a": 6.96, "b": 7.54, "gamma": 74.3}}}, "values": {"mean_surface_energy_J_per_m2": 0.93, "ionisation_energy_eV": [4.29, 4.27], "electron_affinity_eV": [1.93, 1.9], "ionisation_energy_hse06_eV": [4.75, 4.73], "electron_affinity_hse06_eV": [1.62, 1.6], "mean_tensile_surface_stress_averaged_over_directions_N_per_m": 0.0, "outer_atoms_move_out_from_slab_middle_A": [{"Li": 0.14, "O": -1.1}, {"Li": 0.14, "O": -1.01}]}, "ground_state": {"method": "r²SCAN", "program": "dft", "energy_above_hull_meV_per_atom": 0, "magnetic_order": "none"}, "notes_on_the_results": {"notes": ["Relaxing moves H atoms by up to 2.8 Å, so the values are of a face that has rearranged, and may no longer end as it was cut.", "Another cut of this face gives 1.03 J/m²."]}, "run_times": {"this_property": ["The learned potential PET-OMat, first guess at the structure, which DFT may not use (7 atoms): 12 s on 4 vCPUs (AMD EPYC).", "The learned potential PET-OMat, screening and relaxations of candidate slabs, 3 runs (at most 128 atoms): from 30 s (1 face) to 3.0 min (12 faces) on 16 vCPUs (AMD EPYC), summing to 4.6 min.", "r²SCAN single point, 10 runs (cell with vacuum): from 13 s (56 atoms, 4 k-points) to 44 s (84 atoms, 9 k-points) on 16 vCPUs (AMD EPYC), summing to 4.6 min.", "r²SCAN single point, 12 runs: from 8 s (7 atoms, 126 k-points) to 36 s (28 atoms, 18 k-points, cell with vacuum) on 4 vCPUs (AMD EPYC), summing to 3.3 min.", "r²SCAN relaxation in a fixed cell, 9 runs (cell with vacuum): from 8 s (21 atoms, 25 k-points, 3 steps) to 1.7 min (84 atoms, 9 k-points, 9 steps) on 16 vCPUs (AMD EPYC), summing to 6.5 min.", "r²SCAN relaxation in a fixed cell (14 atoms, 25 k-points, cell with vacuum, 5 steps): 12 s on 4 vCPUs (AMD EPYC).", "r²SCAN single point with band energies, 5 runs (cell with vacuum): from 12 s (21 atoms, 36 k-points, bands at 44 k-points) to 1.7 min (84 atoms, 9 k-points, bands at 20 k-points) on 16 vCPUs (AMD EPYC), summing to 5.5 min.", "r²SCAN single point with band energies, 2 runs (7 atoms, bands at 1 k-point): 5 s (144 k-points) and 5 s (72 k-points) on 4 vCPUs (AMD EPYC).", "HSE06 single point with band energies (7 atoms, 144 k-points, bands at 1 k-point): 10 s on 16 vCPUs (AMD EPYC).", "HSE06 single point, 5 runs (cell with vacuum): from 18 s (14 atoms, 16 k-points) to 59 s (56 atoms, 4 k-points) on 16 vCPUs (AMD EPYC), summing to 3.6 min.", "Together these used 6.9 vCPU-hours.", "These runs were for 5 cuts of its faces together."]}}